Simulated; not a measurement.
{"formula": "Ca6MgZn2", "space_group": "Immm", "property": "electric field gradients and quadrupole couplings", "method": {"name": "r²SCAN", "program": "dft", "known_error": "In our tests on 74 crystals, 83 quadrupole couplings of various elements lay typically 10% from the measured ones, and within 25% four times in five, though small ones can be far off."}, "notes": ["The gradients are for atoms at rest. Vzz is the tensor's principal value of largest size. A coupling is the size of eQVzz/h, for the isotope's tabulated quadrupole moment Q (Stone, IAEA, INDC(NDS)-0833, 2021). A site's number counts its element's sites in the structure's order."], "caution": "Some of these results are doubtful; see the notes after them.", "values": {"sites": {"Ca1": {"Vzz_1e21_V_per_m2": -1.6, "asymmetry": 0.88, "isotope": "43Ca", "quadrupole_coupling_size_MHz": 1.58, "highest_NQR_line_MHz": 0.31}, "Ca2": {"Vzz_1e21_V_per_m2": -0.56, "asymmetry": 0.83, "isotope": "43Ca", "quadrupole_coupling_size_MHz": 0.552, "highest_NQR_line_MHz": 0.11}, "Ca3": {"Vzz_1e21_V_per_m2": -2.26, "asymmetry": 0.34, "isotope": "43Ca", "quadrupole_coupling_size_MHz": 2.23, "highest_NQR_line_MHz": 0.472}, "Mg1": {"Vzz_1e21_V_per_m2": -0.17, "asymmetry": 0.64, "isotope": "25Mg", "quadrupole_coupling_size_MHz": 0.814, "highest_NQR_line_MHz": 0.229}, "Mg2": {"Vzz_1e21_V_per_m2": -0.16, "asymmetry": 0.03, "isotope": "25Mg", "quadrupole_coupling_size_MHz": 0.767, "highest_NQR_line_MHz": 0.23}, "Zn1": {"Vzz_1e21_V_per_m2": -1.21, "asymmetry": 0.82, "Vzz_axis": "along a", "isotope": "67Zn", "quadrupole_coupling_size_MHz": 3.58, "highest_NQR_line_MHz": 0.975}, "Zn2": {"Vzz_1e21_V_per_m2": 2.18, "asymmetry": 0.19, "Vzz_axis": "along a", "isotope": "67Zn", "quadrupole_coupling_size_MHz": 6.42, "highest_NQR_line_MHz": 1.91}}}, "structure": {"cell": {"a": 10.064, "b": 10.52, "c": 11.174}, "sites": [["Ca", "8l", 0, 0.1976, 0.2458], ["Ca", "8m", 0.3093, 0, 0.3303], ["Ca", "8n", 0.285, 0.1847, 0], ["Mg", "2a", 0, 0, 0], ["Mg", "2c", 0.5, 0.5, 0], ["Zn", "4g", 0, 0.3314, 0], ["Zn", "4j", 0.5, 0, 0.1139]], "relaxed_in": "r²SCAN", "starting_structure": "a calculated one from the Alexandria database"}, "ground_state": {"method": "r²SCAN", "program": "dft", "energy_above_hull_meV_per_atom": 9, "magnetic_order": "none"}, "notes_on_the_results": {"notes": ["At Ca1, Ca2, Ca3, Mg1 and Mg2, a coarser mesh of k-points may change the gradient by up to a quarter, or by 0.04 × 10²¹ V/m² where it is small.", "Where the asymmetry is near 1, Vzz's sign and axis say little."]}, "run_times": {"this_property": ["r²SCAN single point with electric field gradients, 2 runs (18 atoms): 9 s (192 k-points) and 49 s (7×7×7 k-mesh) on 16 vCPUs."]}}